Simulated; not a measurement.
{"formula": "Zr3GeO8", "space_group": "I-42m", "property": "point defect", "of": {"defect": "interstitial Ge"}, "method": {"name": "HSE06 supercell at one k-point, with the atoms relaxed from where r²SCAN left them after a search in PBEsol, and corrected for its size, with r²SCAN's changes of energy in a larger supercell of 144 atoms", "program": "VASP 6.6.1, with our DFT code for the band gap and the permittivities, and pydefect 0.10.1 for the correction", "known_error": "This sort of defect wasn't checked systematically, but donors' levels deeper than 0.1 eV were 0.3 eV from measured ones on average, and anion vacancies' 0.5 eV; those tests had no larger supercell and no relaxation in the hybrid."}, "notes": ["Charges from +4 to −4 were calculated, in a supercell of 60 atoms whose images lie 9.5 Å apart. There, at one mean-value k-point, away from Γ, VASP relaxed 47 defect structures with PBEsol, and then, with r²SCAN, the best at each charge that the defect held. A relaxation stops, often at its first step in the second functional, once it is predicted to gain under 4 meV more in the first or 8 meV in the second, and that gain is counted. One that runs out of steps may have up to 50 meV left. The size correction (after Kumagai and Oba) uses a static permittivity of 16 to 27 by axis.", "VASP then relaxed the perfect cell and nine of the defect's structures in HSE06, on the same lattice. The perfect cell's atoms hardly moved. The valence-band top is the perfect cell's highest level, moved by r²SCAN's step from its k-point to the true top, and the gap of 5.7 eV is HSE06's by our DFT code.", "Each charge's spin was chosen in PBEsol, at a k-point that splits degenerate levels, so a higher one may be the true one. Only its likeliest places were calculated, so a lower one may have been missed. Only the nearest neighbours are listed, so longer bonds may be left out.", "The remaining notes are on the crystal's structure and ground state.", "The gap in r²SCAN is typically 20 to 30% too narrow, by our tests."], "caution": "Some of these results are doubtful; see the notes after them.", "values": {"host_band_gap_eV": 5.72, "stable_charges": [4, 2, 0, -2, -4], "transition_levels": [{"charges": "+4/+2", "above_valence_band_eV": 3.14, "below_conduction_band_eV": 2.58}, {"charges": "+2/0", "above_valence_band_eV": 3.52, "below_conduction_band_eV": 2.2}, {"charges": "0/-2", "above_valence_band_eV": 4.51, "below_conduction_band_eV": 1.21}, {"charges": "-2/-4", "above_valence_band_eV": 5.11, "below_conduction_band_eV": 0.61}]}, "structure": {"cell": {"a": 5.015, "c": 10.493}, "sites": [["Zr", "2a", 0, 0, 0], ["Zr", "4d", 0, 0.5, 0.25], ["Ge", "2b", 0, 0, 0.5], ["O", "8i", 0.1961, 0.1961, 0.1598], ["O", "8i", 0.2132, 0.2132, 0.4113]], "relaxed_in": "r²SCAN", "starting_structure": "a measured one from the Crystallography Open Database"}, "ground_state": {"method": "r²SCAN", "program": "our DFT code", "energy_above_hull_meV_per_atom": 2, "magnetic_order": "none"}, "notes_on_the_results": {"notes": ["With r²SCAN, VASP also relaxed the states that are stable or nearly so in a larger supercell, of 144 atoms whose images lie 11.9 Å apart, and corrected them likewise. That changed their energies by +0.34 eV at +4, −0.37 eV at +3, −0.08 eV at +2, −0.17 eV at +1, −0.27 eV at 0, −0.33 eV at −1, −0.31 eV at −2, −0.32 eV at −3 and −0.52 eV at −4. HSE06 wasn't run in that cell, and its energies at those charges are given the same changes. A still larger cell might move a level by up to as much again, either way.", "As the Fermi level rises through the gap, the defect's charge goes from +4 to +2, then 0, then −2, then −4. (+4/+2) lies 3.14 eV above the valence-band top and 2.58 eV below the conduction-band bottom. It takes more than one electron at once (negative U), and there the charge +3 lies 0.38 eV higher. (+2/0) lies 3.52 eV above the valence-band top and 2.20 eV below the conduction-band bottom. It takes more than one electron at once (negative U), and there the charge +1 lies 0.74 eV higher. (0/−2) lies 4.51 eV above the valence-band top and 1.21 eV below the conduction-band bottom. It takes more than one electron at once (negative U), and there the charge −1 lies 0.24 eV higher. (−2/−4) lies 5.11 eV above the valence-band top and 0.61 eV below the conduction-band bottom. It takes more than one electron at once (negative U), and there the charge −3 lies 0.13 eV higher.", "Counting from the valence-band top, the study from r²SCAN's energies, in the same gap, has (+4/+2) at 3.23 eV; (+2/0) at 3.44 eV; (0/−2) at 4.44 eV; (−2/−4) at 5.03 eV.", "At a charge of +2, it has 5 O at 1.88 to 2.04 Å and 1 Ge at 2.26 Å, and one O atom has moved 1.0 Å away from it. At a charge of 0, it has 2 O at 1.84 to 2.11 Å and 1 Ge at 2.21 Å, and one O atom has moved 1.1 Å away from it. At a charge of +4, it has 6 O at 1.85 to 1.98 Å, and one Zr atom has moved 1.2 Å away from it. At a charge of −2, it has 1 O at 1.90 Å and 1 Ge at 2.21 Å, and 2 O atoms have moved 1.1 Å away from it. At a charge of −4, it has 1 Ge at 2.23 Å, 4 Zr at 2.57 to 2.69 Å and 6 O at 2.57 to 2.70 Å, and 2 O atoms have moved 1.1 to 1.2 Å away from it.", "The defect's own relaxation in HSE06 gained 0.03 eV at +4, 0.03 eV at +3, 0.02 eV at +2, 0.02 eV at +1, 0.02 eV at 0, 0.02 eV at −1, 0.03 eV at −2, 0.03 eV at −3 and 0.04 eV at −4.", "The following capture's numbers are only for information, and aren't settled, since one of its two states isn't counted as stable. At a charge of +3 the defect can capture an electron from the conduction-band bottom, which frees 2.96 eV. The atoms then move, by 4.0 amu^½ Å in mass-weighted distance, and give 1.81 eV to phonons, so the emission peaks at 1.15 eV. Of that relaxation, 0.39 eV is the correction for the cell's size, mostly for the ions' polarisation beyond it. The motion and its forces are only those within the cell. By the forces that set off that motion, the phonons' mean energy is 59 meV, and so the Huang–Rhys factor is 31. That makes the band 0.77 eV wide at half its height in the cold, and 0.85 eV at 300 K. The two states' parabolas cross 0.18 eV up, which is the classical barrier to capture without light. Any error in HSE06's gap passes into these energies. This capture is at the level (+3/+2), 2.76 eV above the valence-band top and 2.96 eV below the conduction-band bottom. That isn't among the levels above, since the state at a charge of +3 misses being stable by 0.38 eV where it comes nearest. In that state, with one unpaired electron and 69% of the atoms' spin on two Ge and two O, it has 6 O at 1.86 to 2.22 Å, and one Ge atom has moved 0.8 Å away from it.", "At a charge of +3 at least one starting structure didn't settle, or rearranged the whole cell, and is left out.", "HSE06 often makes so wide a gap too narrow, by a few tenths of an eV or, in the widest, by over 2 eV, so levels may lie further from one edge or both than is given, and one just inside the true gap may be missed."]}, "run_times": {"this_property": ["Our DFT code, r²SCAN single point (12 atoms, 75 k-points): 4 s on 4 vCPUs (AMD EPYC 9R45).", "Our DFT code, HSE06 single point with band energies (12 atoms, 75 k-points, bands at 6 k-points): 53 s on 16 vCPUs (AMD EPYC).", "Our DFT code, r²SCAN single point with band energies (12 atoms, 147 k-points, bands at 4 k-points): 10 s on 4 vCPUs (Intel Xeon 6975P-C).", "Our DFT code, r²SCAN DFPT Γ-point phonons, permittivity and Born charges with their ground state (12 atoms, 75 k-points, 75-point k-mesh for the density and further k-points of its own for the field's response): 77 s on 4 vCPUs (Intel Xeon Platinum 8488C).", "pydefect, finite-size charge corrections, 67 runs: 2 to 3 s each on 4 vCPUs, summing to 2.4 min.", "Its runs, timed or not, include those on the perfect crystal, and the semilocal search for the defect's structures."]}}